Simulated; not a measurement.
{"material": "Pt₃Sn on CdSe(0001)", "family": "metallic compounds on III–V and II–VI semiconductors", "design": {"semiconductor": "CdSe", "face": "(0001)", "contact": "Pt3Sn"}, "name": "Pt₃Sn on CdSe(0001)", "semiconductor": "CdSe", "semiconductor_face": "(0001)", "contact": "Pt3Sn", "contact_structure": "relaxed from COD 1523555", "contact_space_group": "Pm-3m", "spin": "none, so any magnetic order is left out", "terminating_element": null, "segregated_element": null, "method": "Periodic cells of alternating semiconductor and contact, each with two interfaces and its own orientation of the contact, which takes the strain. The learned potential PET-MAD chose each cell's endings and arrangement. Our DFT code then relaxed all but the semiconductor's middle in r²SCAN (PAW, 480 eV). A barrier joins r²SCAN's Fermi level to the bulk's HSE06 band edges through the electrostatic potential in that middle, with spin–orbit coupling in the valence edge. It is the named face's, and the interface energy is the mean of that face's and the opposite one's. The interface energy is against the bulk semiconductor and the strained contact, whose strain energy is the learned potential's, at the chemical potentials given, which are in the middle of any range that is left free, and against the pure element for any added atoms. That with no reservoir has each cell at the potentials that favour it least, of those that the two crystals allow. A relaxation has settled once its forces are under 0.12 eV/Å and the next step promises under 0.03 eV, or once they are under 0.35 eV/Å and two steps have gained under 0.03 eV.", "check_against_measurements": {"summary": "This method failed its comparison with measurements on such contacts. Against 47 published barriers of cleanly laid contacts on III–V crystals, nearly all pure metals and two on an antimony-covered face, it was 0.30 eV off (root mean square), and 0.19 eV too low on average. The difference between two contacts on one crystal was 0.22 eV off, which is worse than the 0.17 eV of predicting none, though the difference between two semiconductors under one metal did beat that. These compounds, the ordered alloys and interface energies are unchecked. So these values are this method's, and aren't known to be a real contact's.", "properties": {}}, "notes": ["on this polar face the barrier is rough, as the potential's slope in the semiconductor's middle is followed in a straight line to the face", "every interface is clean and at 0 K; the search lets the outer 3 to 4 Å of each crystal mix, which for a reactive metal can take up most or all of the contact, as that may be only 11 Å thick", "the search is short and can miss the lowest arrangement, and the barriers have no image lowering or band bending", "the k-mesh is shifted to leave out the zone's centre, so states at a band's very edge aren't sampled; a negative barrier means that the Fermi level lies in the band, and its size is rough", "VASP supplied the band edges' small steps from the k-mesh to the true extrema, and the spin–orbit shift", "the search could add or remove outer atoms, so the element that meets the contact needn't be the one that usually ends this face", "the comparison with measurements above has no II–VI crystal; in a separate one, electron barriers on ZnS, ZnTe and CdTe were nearly 0.4 eV too low"], "electron_barrier_eV": 0.37, "hole_barrier_eV": 1.05, "hse06_band_gap_eV": 1.41, "interface_energy_J_per_m2": 0.79, "interface_energy_with_no_reservoir_J_per_m2": 1.25, "values_are": "means over the cells", "cells_without_a_result": 0, "barrier_standard_error_eV": 0.15, "barrier_standard_error_is": "from these cells' scatter", "chemical_potentials_against_the_elements_eV": {"Cd": -0.76, "Se": -0.76, "Pt": -0.28, "Sn": -0.85}, "cells": [{"contact_face": "(111)", "contact_strains_percent": [1.0, 1.0], "area_angstrom2": 114.5, "formula": "Cd57Pt72Se49Sn24", "electron_barrier_eV": 0.51, "hole_barrier_eV": 0.9, "interface_energy_J_per_m2": 0.88, "rough_electron_barrier_at_the_opposite_face_eV": -0.44, "depth_of_the_deepest_atom_whose_bonding_differs_from_the_bulks_angstrom": 3.4, "k_mesh": [4, 4, 1], "largest_force_eV_per_angstrom": 0.035, "relaxation_settled": true, "thickest_mixed_layer_angstrom": 0.0, "contact_atoms": 96, "contact_atoms_over_3.6_angstrom_from_the_semiconductors": 68, "structure_from_the_learned_potential": {"lattice_angstrom": [[-2.173, 11.292, 0.0], [-8.692, -7.528, 0.0], [-1.693, -2.403, 40.982]], "species": ["Sn", "Pt", "Sn", "Sn", "Pt", "Sn", "Pt", "Pt", "Pt", "Pt", "Pt", "Pt", "Pt", "Pt", "Pt", "Pt", "Pt", "Pt", "Pt", "Sn", "Sn", "Pt", "Sn", "Sn", "Pt", "Pt", "Pt", "Pt", "Pt", "Pt", "Pt", "Pt", "Cd", "Cd", "Cd", "Cd", "Cd", "Cd", "Cd", "Se", "Se", "Se", "Se", "Se", "Se", "Se", "Cd", "Cd", "Cd", "Cd", "Cd", "Cd", "Cd", "Se", "Se", "Se", "Se", "Se", "Se", "Se", "Cd", "Cd", "Cd", "Cd", "Cd", "Cd", "Cd", "Se", "Se", "Se", "Se", "Se", "Se", "Se", "Cd", "Cd", "Cd", "Cd", "Cd", "Cd", "Cd", "Se", "Se", "Se", "Se", "Se", "Se", "Se", "Cd", "Cd", "Cd", "Cd", "Cd", "Cd", "Cd", "Se", "Se", "Se", "Se", "Se", "Se", "Se", "Cd", "Cd", "Cd", "Cd", "Cd", "Cd", "Cd", "Se", "Se", "Se", "Se", "Se", "Se", "Se", "Cd", "Cd", "Cd", "Cd", "Cd", "Cd", "Cd", "Se", "Se", "Se", "Se", "Se", "Se", "Se", "Cd", "Cd", "Cd", "Cd", "Cd", "Cd", "Cd", "Cd", "Sn", "Pt", "Pt", "Sn", "Pt", "Sn", "Sn", "Pt", "Pt", "Pt", "Pt", "Pt", "Pt", "Pt", "Pt", "Pt", "Pt", "Pt", "Pt", "Pt", "Pt", "Pt", "Pt", "Pt", "Pt", "Sn", "Pt", "Pt", "Pt", "Sn", "Sn", "Sn", "Pt", "Pt", "Pt", "Pt", "Sn", "Sn", "Sn", "Sn", "Pt", "Pt", "Pt", "Pt", "Pt", "Pt", "Pt", "Pt", "Pt", "Pt", "Pt", "Pt", "Sn", "Sn", "Sn", "Sn", "Pt", "Pt", "Pt", "Pt", "Pt", "Pt", "Pt", "Pt"], "cartesian_positions_angstrom": [[-7.049, -2.67, -16.202], [-4.251, -3.624, -16.329], [-2.669, 1.096, -16.186], [-8.056, 2.962, -16.2], [-6.468, -5.466, -16.32], [-3.711, 6.786, -16.177], [-5.914, 4.857, -16.312], [-4.91, -0.857, -16.254], [-8.573, -7.396, -16.235], [-3.213, 3.985, -16.229], [-10.276, 1.078, -16.201], [-7.562, 0.195, -16.202], [-5.334, 2.032, -16.227], [-2.133, -1.68, -16.212], [-9.226, -4.596, -16.207], [-9.678, -1.742, -16.186], [-5.863, -3.913, -14.046], [-5.386, 6.42, -14.007], [-7.545, 4.615, -14.024], [-8.021, -5.808, -13.963], [-3.756, -2.102, -13.958], [-1.457, -0.048, -13.882], [-9.188, -0.154, -13.903], [-4.87, 3.675, -13.947], [-4.3, 0.588, -13.921], [-2.313, 2.693, -13.859], [-9.63, 2.628, -13.852], [-2.616, 5.555, -13.834], [-6.575, -1.109, -13.846], [-6.861, 1.727, -13.84], [-8.699, -3.133, -13.827], [-3.218, 8.454, -13.822], [-3.943, 6.843, -11.746], [-6.926, -2.93, -11.753], [-7.817, 3.202, -11.738], [-1.657, 4.22, -11.668], [-2.766, 1.002, -11.687], [-2.529, 10.026, -11.659], [-6.03, 0.346, -11.627], [-4.306, 0.083, -9.455], [-8.616, 0.026, -9.628], [-6.614, 3.76, -9.394], [-2.183, 11.222, -9.301], [-6.523, -3.71, -9.274], [-4.297, 7.454, -9.221], [-2.175, 3.788, -9.159], [-8.669, -5.035, -8.402], [-1.967, 6.373, -8.387], [-6.633, -1.196, -8.373], [-8.69, 2.374, -8.373], [-2.184, -1.291, -8.384], [-4.454, 2.539, -8.398], [-6.535, 6.234, -8.409], [-8.692, -5.018, -5.757], [-2.173, 6.273, -5.757], [-6.519, -1.255, -5.757], [-8.692, 2.509, -5.757], [-2.173, -1.255, -5.757], [-4.346, 2.509, -5.757], [-6.519, 6.273, -5.757], [-6.519, -3.764, -4.877], [-8.692, 0.0, -4.877], [-4.346, 0.0, -4.877], [-6.519, 3.764, -4.877], [0.0, 0.0, -4.877], [-2.173, 3.764, -4.877], [-4.346, 7.528, -4.877], [-6.519, -3.764, -2.212], [-8.692, 0.0, -2.212], [-4.346, 0.0, -2.212], [-6.519, 3.764, -2.212], [0.0, 0.0, -2.212], [-2.173, 3.764, -2.212], [-4.346, 7.528, -2.212], [-8.692, -5.018, -1.332], [-2.173, 6.273, -1.332], [-6.519, -1.255, -1.332], [-8.692, 2.509, -1.332], [-2.173, -1.255, -1.332], [-4.346, 2.509, -1.332], [-6.519, 6.273, -1.332], [-8.692, -5.018, 1.332], [-2.173, 6.273, 1.332], [-6.519, -1.255, 1.332], [-8.692, 2.509, 1.332], [-2.173, -1.255, 1.332], [-4.346, 2.509, 1.332], [-6.519, 6.273, 1.332], [-6.519, -3.764, 2.212], [-8.692, 0.0, 2.212], [-4.346, 0.0, 2.212], [-6.519, 3.764, 2.212], [0.0, 0.0, 2.212], [-2.173, 3.764, 2.212], [-4.346, 7.528, 2.212], [-6.519, -3.764, 4.877], [-8.692, 0.0, 4.877], [-4.346, 0.0, 4.877], [-6.519, 3.764, 4.877], [0.0, 0.0, 4.877], [-2.173, 3.764, 4.877], [-4.346, 7.528, 4.877], [-8.692, -5.018, 5.757], [-2.173, 6.273, 5.757], [-6.519, -1.255, 5.757], [-8.692, 2.509, 5.757], [-2.173, -1.255, 5.757], [-4.346, 2.509, 5.757], [-6.519, 6.273, 5.757], [-8.693, -5.022, 8.413], [-2.184, 6.277, 8.421], [-6.509, -1.263, 8.404], [-8.697, 2.497, 8.402], [-2.181, -1.279, 8.42], [-4.347, 2.511, 8.406], [-6.503, 6.266, 8.421], [-10.872, 3.749, 9.263], [-8.69, -0.005, 9.279], [-6.506, -3.772, 9.279], [-4.347, -0.005, 9.291], [-2.177, 3.766, 9.285], [-6.518, 3.752, 9.292], [-4.346, 7.518, 9.369], [-8.541, -0.252, 11.918], [-4.212, 0.249, 11.932], [-6.821, 3.709, 11.93], [-8.673, -7.469, 11.94], [-6.592, -3.782, 11.955], [-2.131, 3.709, 11.963], [-4.37, 7.516, 12.034], [-2.156, 6.152, 12.97], [-6.678, 6.269, 12.987], [-2.055, -1.178, 13.0], [-9.635, 1.795, 13.125], [-4.5, 3.659, 13.135], [-5.354, -1.764, 13.15], [-6.516, 1.201, 13.171], [-8.694, -5.039, 13.225], [-4.347, 7.48, 15.547], [-8.184, 1.126, 15.498], [-5.765, 2.692, 15.5], [-7.686, -1.948, 15.546], [-5.612, -0.186, 15.512], [-8.676, 3.81, 15.548], [-3.197, 1.786, 15.552], [-2.321, 9.366, 15.513], [-3.73, 4.773, 15.53], [-4.82, -2.988, 15.54], [-0.562, 0.877, 15.534], [-7.034, -4.746, 15.54], [-1.093, 3.743, 15.542], [-6.509, 5.52, 15.604], [-2.798, -0.948, 15.611], [-1.564, 6.587, 15.599], [-10.275, 3.395, 17.826], [-4.862, 1.391, 17.86], [-7.498, 2.551, 17.853], [-7.188, -0.312, 17.864], [-6.535, -3.137, 17.847], [-2.739, 3.367, 17.84], [-3.82, 9.042, 17.909], [-5.962, 7.151, 17.914], [-3.248, 6.241, 17.904], [-8.689, -5.062, 17.767], [-9.26, -2.255, 17.906], [-2.14, 0.565, 17.919], [-8.151, 5.319, 17.913], [-5.366, 4.324, 17.821], [-9.791, 0.645, 17.811], [-4.39, -1.341, 17.84], [-5.984, -1.585, 20.147], [-1.632, 2.178, 20.151], [-7.061, 4.061, 20.176], [-2.711, 7.788, 20.174], [-5.437, -4.405, 20.174], [-1.064, -0.686, 20.173], [-6.511, 1.213, 20.151], [-2.189, 4.956, 20.184], [-3.267, -2.556, 20.189], [-7.642, -6.327, 20.138], [-4.357, 3.079, 20.135], [-8.716, -0.696, 20.178], [-3.778, 0.261, 20.196], [-8.145, -3.506, 20.152], [-4.874, 5.9, 20.176], [-9.212, 2.128, 20.121], [-7.073, -4.774, 22.418], [-2.724, -1.014, 22.474], [-8.145, 0.875, 22.433], [-3.805, 4.631, 22.478], [-8.701, 3.713, 22.383], [-4.344, 7.475, 22.459], [-7.612, -1.93, 22.448], [-3.255, 1.841, 22.455], [-6.486, 5.625, 22.443], [-2.162, 9.357, 22.432], [-5.42, -0.038, 22.463], [-1.076, 3.725, 22.466], [-4.92, -2.85, 22.472], [-0.589, 0.907, 22.441], [-5.968, 2.781, 22.433], [-1.644, 6.54, 22.472]]}, "structure_relaxed_in_r2scan": {"lattice_angstrom": [[-2.173, 11.292, 0.0], [-8.692, -7.528, 0.0], [-1.686, -2.423, 41.062]], "species": ["Sn", "Pt", "Sn", "Sn", "Pt", "Sn", "Pt", "Pt", "Pt", "Pt", "Pt", "Pt", "Pt", "Pt", "Pt", "Pt", "Pt", "Pt", "Pt", "Sn", "Sn", "Pt", "Sn", "Sn", "Pt", "Pt", "Pt", "Pt", "Pt", "Pt", "Pt", "Pt", "Cd", "Cd", "Cd", "Cd", "Cd", "Cd", "Cd", "Se", "Se", "Se", "Se", "Se", "Se", "Se", "Cd", "Cd", "Cd", "Cd", "Cd", "Cd", "Cd", "Se", "Se", "Se", "Se", "Se", "Se", "Se", "Cd", "Cd", "Cd", "Cd", "Cd", "Cd", "Cd", "Se", "Se", "Se", "Se", "Se", "Se", "Se", "Cd", "Cd", "Cd", "Cd", "Cd", "Cd", "Cd", "Se", "Se", "Se", "Se", "Se", "Se", "Se", "Cd", "Cd", "Cd", "Cd", "Cd", "Cd", "Cd", "Se", "Se", "Se", "Se", "Se", "Se", "Se", "Cd", "Cd", "Cd", "Cd", "Cd", "Cd", "Cd", "Se", "Se", "Se", "Se", "Se", "Se", "Se", "Cd", "Cd", "Cd", "Cd", "Cd", "Cd", "Cd", "Se", "Se", "Se", "Se", "Se", "Se", "Se", "Cd", "Cd", "Cd", "Cd", "Cd", "Cd", "Cd", "Cd", "Sn", "Pt", "Pt", "Sn", "Pt", "Sn", "Sn", "Pt", "Pt", "Pt", "Pt", "Pt", "Pt", "Pt", "Pt", "Pt", "Pt", "Pt", "Pt", "Pt", "Pt", "Pt", "Pt", "Pt", "Pt", "Sn", "Pt", "Pt", "Pt", "Sn", "Sn", "Sn", "Pt", "Pt", "Pt", "Pt", "Sn", "Sn", "Sn", "Sn", "Pt", "Pt", "Pt", "Pt", "Pt", "Pt", "Pt", "Pt", "Pt", "Pt", "Pt", "Pt", "Sn", "Sn", "Sn", "Sn", "Pt", "Pt", "Pt", "Pt", "Pt", "Pt", "Pt", "Pt"], "cartesian_positions_angstrom": [[-7.065, -2.668, -16.174], [-4.189, -3.661, -16.36], [-2.68, 1.089, -16.152], [-8.086, 2.949, -16.188], [-6.476, -5.397, -16.355], [-3.715, 6.759, -16.161], [-5.998, 4.802, -16.355], [-4.951, -0.887, -16.318], [-8.538, -7.415, -16.291], [-3.235, 4.013, -16.293], [-10.335, 1.055, -16.265], [-7.573, 0.228, -16.256], [-5.309, 1.99, -16.329], [-2.127, -1.634, -16.305], [-9.286, -4.62, -16.276], [-9.671, -1.772, -16.253], [-5.817, -3.866, -14.038], [-5.366, 6.327, -14.003], [-7.638, 4.623, -14.028], [-8.06, -5.809, -14.014], [-3.749, -2.084, -14.034], [-1.432, -0.073, -13.902], [-9.21, -0.158, -13.966], [-4.864, 3.637, -14.019], [-4.338, 0.573, -13.96], [-2.312, 2.717, -13.874], [-9.662, 2.563, -13.838], [-2.569, 5.55, -13.826], [-6.625, -1.076, -13.867], [-6.854, 1.757, -13.894], [-8.701, -3.17, -13.845], [-3.282, 8.45, -13.868], [-3.875, 6.85, -11.767], [-6.964, -2.86, -11.774], [-7.828, 3.13, -11.762], [-1.65, 4.172, -11.643], [-2.79, 0.982, -11.763], [-2.588, 9.999, -11.648], [-6.031, 0.378, -11.65], [-4.256, 0.074, -9.437], [-8.615, 0.025, -9.573], [-6.615, 3.752, -9.421], [-2.151, 11.255, -9.289], [-6.518, -3.69, -9.312], [-4.301, 7.464, -9.25], [-2.176, 3.796, -9.106], [-8.658, -5.02, -8.405], [-1.99, 6.377, -8.386], [-6.579, -1.178, -8.385], [-8.687, 2.393, -8.375], [-2.148, -1.273, -8.387], [-4.447, 2.531, -8.41], [-6.541, 6.234, -8.436], [-8.692, -5.018, -5.757], [-2.173, 6.273, -5.757], [-6.519, -1.255, -5.757], [-8.692, 2.509, -5.757], [-2.173, -1.255, -5.757], [-4.346, 2.509, -5.757], [-6.519, 6.273, -5.757], [-6.519, -3.764, -4.877], [-8.692, 0.0, -4.877], [-4.346, 0.0, -4.877], [-6.519, 3.764, -4.877], [0.0, 0.0, -4.877], [-2.173, 3.764, -4.877], [-4.346, 7.528, -4.877], [-6.519, -3.764, -2.212], [-8.692, 0.0, -2.212], [-4.346, 0.0, -2.212], [-6.519, 3.764, -2.212], [0.0, 0.0, -2.212], [-2.173, 3.764, -2.212], [-4.346, 7.528, -2.212], [-8.692, -5.018, -1.332], [-2.173, 6.273, -1.332], [-6.519, -1.255, -1.332], [-8.692, 2.509, -1.332], [-2.173, -1.255, -1.332], [-4.346, 2.509, -1.332], [-6.519, 6.273, -1.332], [-8.692, -5.018, 1.332], [-2.173, 6.273, 1.332], [-6.519, -1.255, 1.332], [-8.692, 2.509, 1.332], [-2.173, -1.255, 1.332], [-4.346, 2.509, 1.332], [-6.519, 6.273, 1.332], [-6.519, -3.764, 2.212], [-8.692, 0.0, 2.212], [-4.346, 0.0, 2.212], [-6.519, 3.764, 2.212], [0.0, 0.0, 2.212], [-2.173, 3.764, 2.212], [-4.346, 7.528, 2.212], [-6.519, -3.764, 4.877], [-8.692, 0.0, 4.877], [-4.346, 0.0, 4.877], [-6.519, 3.764, 4.877], [0.0, 0.0, 4.877], [-2.173, 3.764, 4.877], [-4.346, 7.528, 4.877], [-8.692, -5.018, 5.757], [-2.173, 6.273, 5.757], [-6.519, -1.255, 5.757], [-8.692, 2.509, 5.757], [-2.173, -1.255, 5.757], [-4.346, 2.509, 5.757], [-6.519, 6.273, 5.757], [-8.69, -5.024, 8.42], [-2.184, 6.286, 8.415], [-6.522, -1.286, 8.386], [-8.71, 2.518, 8.385], [-2.185, -1.282, 8.415], [-4.322, 2.512, 8.387], [-6.497, 6.264, 8.415], [-10.89, 3.749, 9.286], [-8.683, 0.019, 9.243], [-6.498, -3.787, 9.298], [-4.372, -0.011, 9.245], [-2.166, 3.782, 9.294], [-6.5, 3.736, 9.248], [-4.347, 7.519, 9.369], [-8.494, -0.202, 11.853], [-4.273, 0.254, 11.857], [-6.776, 3.665, 11.86], [-8.675, -7.49, 11.951], [-6.559, -3.788, 11.961], [-2.127, 3.723, 11.957], [-4.352, 7.515, 12.04], [-2.059, 6.192, 12.906], [-6.649, 6.182, 12.917], [-2.151, -1.123, 12.92], [-9.683, 1.754, 13.163], [-4.484, 3.715, 13.164], [-5.342, -1.767, 13.173], [-6.513, 1.224, 13.219], [-8.685, -5.036, 13.265], [-4.345, 7.496, 15.568], [-8.219, 1.16, 15.501], [-5.71, 2.722, 15.502], [-7.694, -1.943, 15.584], [-5.619, -0.216, 15.508], [-8.67, 3.831, 15.588], [-3.177, 1.785, 15.585], [-2.326, 9.297, 15.554], [-3.796, 4.84, 15.56], [-4.744, -2.942, 15.569], [-0.447, 0.868, 15.569], [-7.078, -4.633, 15.582], [-1.168, 3.677, 15.572], [-6.583, 5.54, 15.578], [-2.753, -0.88, 15.575], [-1.525, 6.541, 15.57], [-10.289, 3.327, 17.873], [-4.87, 1.354, 17.864], [-7.456, 2.585, 17.846], [-7.23, -0.265, 17.875], [-6.462, -3.085, 17.884], [-2.806, 3.426, 17.888], [-3.895, 9.094, 17.943], [-5.963, 7.085, 17.93], [-3.186, 6.299, 17.919], [-8.699, -5.055, 17.818], [-9.254, -2.316, 17.925], [-2.086, 0.621, 17.93], [-8.221, 5.364, 17.94], [-5.392, 4.359, 17.826], [-9.807, 0.62, 17.82], [-4.36, -1.322, 17.833], [-5.986, -1.53, 20.153], [-1.647, 2.239, 20.192], [-7.08, 4.097, 20.178], [-2.711, 7.852, 20.195], [-5.437, -4.432, 20.236], [-1.084, -0.686, 20.236], [-6.514, 1.208, 20.197], [-2.18, 4.961, 20.23], [-3.333, -2.606, 20.202], [-7.698, -6.388, 20.176], [-4.422, 3.034, 20.145], [-8.755, -0.746, 20.19], [-3.727, 0.234, 20.185], [-8.076, -3.55, 20.17], [-4.814, 5.859, 20.185], [-9.153, 2.088, 20.12], [-7.076, -4.856, 22.469], [-2.725, -1.08, 22.505], [-8.152, 0.809, 22.454], [-3.796, 4.562, 22.506], [-8.701, 3.694, 22.412], [-4.347, 7.468, 22.452], [-7.616, -1.952, 22.446], [-3.276, 1.823, 22.454], [-6.445, 5.633, 22.474], [-2.116, 9.383, 22.475], [-5.376, -0.018, 22.481], [-1.031, 3.751, 22.515], [-4.977, -2.829, 22.51], [-0.647, 0.934, 22.502], [-6.026, 2.804, 22.478], [-1.697, 6.554, 22.518]]}}, {"contact_face": "(110)", "contact_strains_percent": [-4.6, -6.5], "area_angstrom2": 81.8, "formula": "Cd36Pt50Se39Sn20", "electron_barrier_eV": 0.22, "hole_barrier_eV": 1.2, "interface_energy_J_per_m2": 0.7, "rough_electron_barrier_at_the_opposite_face_eV": 0.09, "k_mesh": [4, 4, 1], "largest_force_eV_per_angstrom": 0.076, "relaxation_settled": true, "thickest_mixed_layer_angstrom": 0.2, "contact_atoms": 70, "contact_atoms_over_3.6_angstrom_from_the_semiconductors": 49, "structure_from_the_learned_potential": {"lattice_angstrom": [[0.0, 7.528, 0.0], [-10.865, -3.764, 0.0], [1.903, 3.484, 41.382]], "species": ["Sn", "Pt", "Pt", "Pt", "Sn", "Pt", "Sn", "Sn", "Pt", "Pt", "Pt", "Pt", "Pt", "Pt", "Pt", "Pt", "Sn", "Sn", "Pt", "Sn", "Sn", "Cd", "Pt", "Se", "Se", "Se", "Se", "Se", "Cd", "Cd", "Cd", "Cd", "Cd", "Se", "Se", "Se", "Se", "Se", "Cd", "Cd", "Cd", "Cd", "Cd", "Se", "Se", "Se", "Se", "Se", "Cd", "Cd", "Cd", "Cd", "Cd", "Se", "Se", "Se", "Se", "Se", "Cd", "Cd", "Cd", "Cd", "Cd", "Se", "Se", "Se", "Se", "Se", "Cd", "Cd", "Cd", "Cd", "Cd", "Se", "Se", "Se", "Se", "Se", "Cd", "Cd", "Cd", "Cd", "Cd", "Se", "Se", "Se", "Se", "Se", "Cd", "Cd", "Cd", "Cd", "Cd", "Se", "Se", "Se", "Se", "Pt", "Pt", "Pt", "Pt", "Sn", "Sn", "Sn", "Sn", "Pt", "Pt", "Pt", "Pt", "Pt", "Pt", "Pt", "Pt", "Pt", "Pt", "Sn", "Sn", "Sn", "Pt", "Sn", "Pt", "Pt", "Pt", "Pt", "Pt", "Pt", "Pt", "Pt", "Pt", "Pt", "Pt", "Pt", "Pt", "Sn", "Sn", "Sn", "Sn", "Pt", "Pt", "Pt", "Pt", "Pt", "Pt", "Pt", "Pt"], "cartesian_positions_angstrom": [[-4.678, -1.292, -18.831], [-1.874, 6.262, -18.795], [-1.769, 2.514, -18.655], [-7.372, -1.273, -18.642], [-10.033, 2.502, -18.622], [-7.284, 2.523, -18.496], [-4.65, 2.518, -18.43], [-10.014, -1.269, -18.28], [-3.262, 0.506, -17.252], [-3.25, 4.459, -17.166], [-0.564, 0.413, -17.032], [-0.559, 4.595, -17.02], [-5.981, 0.289, -16.88], [-8.686, 4.17, -16.702], [-5.967, 4.678, -16.775], [-8.679, 0.827, -16.728], [-2.032, 2.492, -15.81], [-6.847, 2.482, -15.585], [-10.26, -1.262, -15.508], [-7.606, -1.264, -15.361], [-4.051, -1.244, -15.392], [-10.381, 2.494, -15.087], [-4.377, 1.575, -14.967], [-2.013, 6.291, -13.058], [-10.775, -1.237, -12.951], [-8.739, 2.503, -12.859], [-6.6, -1.201, -12.811], [-4.316, 2.596, -12.725], [-4.203, 0.011, -12.092], [-2.035, 3.852, -12.017], [-6.579, 3.801, -11.937], [0.004, 0.103, -11.866], [-8.768, 0.051, -11.814], [-4.341, -0.02, -9.395], [-2.181, 3.774, -9.347], [-6.512, 3.766, -9.29], [-0.024, 0.02, -9.243], [-8.69, 0.014, -9.2], [-10.899, -1.224, -8.396], [-6.482, -1.25, -8.408], [-8.696, 2.546, -8.401], [-2.209, 6.263, -8.409], [-4.33, 2.471, -8.431], [-10.865, -1.255, -5.757], [-6.519, -1.255, -5.757], [-8.692, 2.509, -5.757], [-2.173, 6.273, -5.757], [-4.346, 2.509, -5.757], [-8.692, 0.0, -4.877], [-4.346, 0.0, -4.877], [-6.519, 3.764, -4.877], [0.0, 0.0, -4.877], [-2.173, 3.764, -4.877], [-8.692, 0.0, -2.212], [-4.346, 0.0, -2.212], [-6.519, 3.764, -2.212], [0.0, 0.0, -2.212], [-2.173, 3.764, -2.212], [-10.865, -1.255, -1.332], [-6.519, -1.255, -1.332], [-8.692, 2.509, -1.332], [-2.173, 6.273, -1.332], [-4.346, 2.509, -1.332], [-10.865, -1.255, 1.332], [-6.519, -1.255, 1.332], [-8.692, 2.509, 1.332], [-2.173, 6.273, 1.332], [-4.346, 2.509, 1.332], [-8.692, 0.0, 2.212], [-4.346, 0.0, 2.212], [-6.519, 3.764, 2.212], [0.0, 0.0, 2.212], [-2.173, 3.764, 2.212], [-8.692, 0.0, 4.877], [-4.346, 0.0, 4.877], [-6.519, 3.764, 4.877], [0.0, 0.0, 4.877], [-2.173, 3.764, 4.877], [-10.865, -1.255, 5.757], [-6.519, -1.255, 5.757], [-8.692, 2.509, 5.757], [-2.173, 6.273, 5.757], [-4.346, 2.509, 5.757], [-10.867, -1.263, 8.49], [-6.433, -1.183, 8.436], [-8.864, 2.593, 8.385], [-2.004, 6.355, 8.386], [-4.436, 2.581, 8.433], [-8.704, 0.087, 9.144], [-0.003, 0.142, 9.798], [-2.164, 3.848, 9.151], [-4.204, 0.056, 9.238], [-6.665, 3.818, 9.244], [-2.547, 0.352, 11.486], [-8.351, 4.112, 11.483], [-7.703, 0.332, 11.607], [-3.2, 4.096, 11.601], [-2.735, 5.996, 13.132], [-8.171, 2.233, 13.137], [-2.751, 2.21, 13.151], [-8.171, -1.555, 13.15], [-0.021, 5.983, 13.385], [-10.892, -1.53, 13.434], [-5.458, 2.232, 13.504], [-5.458, -1.528, 13.477], [-1.396, 4.123, 14.824], [-1.408, 0.324, 14.826], [-9.512, 0.362, 14.83], [-9.499, 4.09, 14.834], [-6.827, 4.118, 14.877], [-4.077, 0.333, 14.875], [-6.861, 0.337, 14.915], [-4.044, 4.127, 14.912], [-0.015, 2.226, 16.394], [-0.033, 5.989, 16.432], [-8.177, -1.544, 16.5], [-2.734, 5.997, 16.56], [-2.743, 2.217, 16.468], [-5.43, -1.536, 16.476], [-8.198, 2.231, 16.526], [-5.461, 2.228, 16.45], [-6.824, 4.111, 18.004], [-1.387, 0.396, 18.022], [-6.817, 0.341, 18.014], [-1.391, 4.053, 18.012], [-9.543, 4.136, 18.058], [-4.117, 0.389, 18.071], [-9.538, 0.313, 18.05], [-4.122, 4.058, 18.078], [-8.125, -1.538, 19.652], [-2.721, 2.225, 19.685], [-8.105, 2.228, 19.599], [-2.732, 5.982, 19.548], [-0.036, 2.23, 19.675], [-5.457, 2.229, 19.695], [-0.033, 5.984, 19.515], [-5.491, -1.549, 19.598], [-9.573, 4.059, 21.057], [-4.175, 0.25, 21.13], [-9.576, 0.403, 21.062], [-4.167, 4.196, 21.165], [-1.436, 0.223, 21.236], [-6.906, 0.366, 21.315], [-1.438, 4.22, 21.243], [-6.9, 4.086, 21.326]]}, "structure_relaxed_in_r2scan": {"lattice_angstrom": [[0.0, 7.528, 0.0], [-10.865, -3.764, 0.0], [1.891, 3.495, 41.525]], "species": ["Sn", "Pt", "Pt", "Pt", "Sn", "Pt", "Sn", "Sn", "Pt", "Pt", "Pt", "Pt", "Pt", "Pt", "Pt", "Pt", "Sn", "Sn", "Pt", "Sn", "Sn", "Cd", "Pt", "Se", "Se", "Se", "Se", "Se", "Cd", "Cd", "Cd", "Cd", "Cd", "Se", "Se", "Se", "Se", "Se", "Cd", "Cd", "Cd", "Cd", "Cd", "Se", "Se", "Se", "Se", "Se", "Cd", "Cd", "Cd", "Cd", "Cd", "Se", "Se", "Se", "Se", "Se", "Cd", "Cd", "Cd", "Cd", "Cd", "Se", "Se", "Se", "Se", "Se", "Cd", "Cd", "Cd", "Cd", "Cd", "Se", "Se", "Se", "Se", "Se", "Cd", "Cd", "Cd", "Cd", "Cd", "Se", "Se", "Se", "Se", "Se", "Cd", "Cd", "Cd", "Cd", "Cd", "Se", "Se", "Se", "Se", "Pt", "Pt", "Pt", "Pt", "Sn", "Sn", "Sn", "Sn", "Pt", "Pt", "Pt", "Pt", "Pt", "Pt", "Pt", "Pt", "Pt", "Pt", "Sn", "Sn", "Sn", "Pt", "Sn", "Pt", "Pt", "Pt", "Pt", "Pt", "Pt", "Pt", "Pt", "Pt", "Pt", "Pt", "Pt", "Pt", "Sn", "Sn", "Sn", "Sn", "Pt", "Pt", "Pt", "Pt", "Pt", "Pt", "Pt", "Pt"], "cartesian_positions_angstrom": [[-4.647, -1.284, -18.866], [-1.853, 6.245, -18.738], [-1.748, 2.516, -18.697], [-7.334, -1.275, -18.723], [-10.038, 2.492, -18.645], [-7.303, 2.524, -18.537], [-4.673, 2.532, -18.444], [-9.982, -1.264, -18.28], [-3.248, 0.558, -17.272], [-3.242, 4.415, -17.143], [-0.557, 0.442, -17.021], [-0.558, 4.559, -16.988], [-5.98, 0.304, -16.912], [-8.679, 4.175, -16.737], [-5.968, 4.668, -16.783], [-8.67, 0.811, -16.761], [-2.011, 2.47, -15.775], [-6.86, 2.474, -15.589], [-10.242, -1.273, -15.504], [-7.607, -1.259, -15.378], [-4.045, -1.223, -15.464], [-10.354, 2.494, -15.126], [-4.385, 1.579, -14.966], [-2.057, 6.3, -13.028], [-10.783, -1.232, -12.919], [-8.766, 2.516, -12.846], [-6.606, -1.206, -12.797], [-4.337, 2.59, -12.704], [-4.228, 0.011, -12.07], [-2.049, 3.86, -12.011], [-6.599, 3.8, -11.934], [-0.027, 0.106, -11.862], [-8.764, 0.067, -11.818], [-4.349, -0.022, -9.371], [-2.185, 3.767, -9.333], [-6.519, 3.76, -9.28], [-0.03, 0.014, -9.229], [-8.694, 0.01, -9.193], [-10.901, -1.228, -8.403], [-6.492, -1.257, -8.415], [-8.701, 2.542, -8.406], [-2.212, 6.257, -8.415], [-4.336, 2.472, -8.436], [-10.865, -1.255, -5.757], [-6.519, -1.255, -5.757], [-8.692, 2.509, -5.757], [-2.173, 6.273, -5.757], [-4.346, 2.509, -5.757], [-8.692, 0.0, -4.877], [-4.346, 0.0, -4.877], [-6.519, 3.764, -4.877], [0.0, 0.0, -4.877], [-2.173, 3.764, -4.877], [-8.692, 0.0, -2.212], [-4.346, 0.0, -2.212], [-6.519, 3.764, -2.212], [0.0, 0.0, -2.212], [-2.173, 3.764, -2.212], [-10.865, -1.255, -1.332], [-6.519, -1.255, -1.332], [-8.692, 2.509, -1.332], [-2.173, 6.273, -1.332], [-4.346, 2.509, -1.332], [-10.865, -1.255, 1.332], [-6.519, -1.255, 1.332], [-8.692, 2.509, 1.332], [-2.173, 6.273, 1.332], [-4.346, 2.509, 1.332], [-8.692, 0.0, 2.212], [-4.346, 0.0, 2.212], [-6.519, 3.764, 2.212], [0.0, 0.0, 2.212], [-2.173, 3.764, 2.212], [-8.692, 0.0, 4.877], [-4.346, 0.0, 4.877], [-6.519, 3.764, 4.877], [0.0, 0.0, 4.877], [-2.173, 3.764, 4.877], [-10.865, -1.255, 5.757], [-6.519, -1.255, 5.757], [-8.692, 2.509, 5.757], [-2.173, 6.273, 5.757], [-4.346, 2.509, 5.757], [-10.869, -1.271, 8.475], [-6.419, -1.202, 8.426], [-8.85, 2.569, 8.364], [-2.021, 6.331, 8.364], [-4.457, 2.563, 8.423], [-8.7, 0.06, 9.138], [-0.004, 0.11, 9.705], [-2.174, 3.822, 9.141], [-4.207, 0.048, 9.266], [-6.667, 3.812, 9.271], [-2.527, 0.361, 11.446], [-8.37, 4.126, 11.451], [-7.679, 0.344, 11.562], [-3.224, 4.1, 11.552], [-2.746, 5.993, 13.089], [-8.177, 2.232, 13.097], [-2.747, 2.218, 13.104], [-8.176, -1.539, 13.107], [-0.03, 5.983, 13.38], [-10.891, -1.529, 13.444], [-5.462, 2.229, 13.474], [-5.466, -1.535, 13.464], [-1.395, 4.128, 14.817], [-1.413, 0.324, 14.806], [-9.513, 0.372, 14.811], [-9.495, 4.088, 14.803], [-6.822, 4.113, 14.848], [-4.086, 0.339, 14.823], [-6.864, 0.34, 14.886], [-4.043, 4.116, 14.856], [-0.008, 2.228, 16.397], [-0.02, 5.993, 16.435], [-8.174, -1.544, 16.507], [-2.723, 5.996, 16.581], [-2.744, 2.22, 16.478], [-5.409, -1.539, 16.45], [-8.198, 2.234, 16.571], [-5.462, 2.229, 16.43], [-6.821, 4.128, 18.011], [-1.381, 0.404, 18.033], [-6.813, 0.323, 18.012], [-1.388, 4.043, 18.036], [-9.555, 4.157, 18.088], [-4.118, 0.396, 18.071], [-9.548, 0.3, 18.095], [-4.124, 4.058, 18.083], [-8.128, -1.536, 19.691], [-2.719, 2.228, 19.714], [-8.097, 2.226, 19.624], [-2.727, 5.989, 19.576], [-0.04, 2.232, 19.821], [-5.456, 2.232, 19.77], [-0.028, 5.988, 19.605], [-5.496, -1.539, 19.674], [-9.569, 4.044, 21.14], [-4.166, 0.24, 21.201], [-9.575, 0.414, 21.164], [-4.161, 4.228, 21.234], [-1.457, 0.227, 21.338], [-6.911, 0.374, 21.383], [-1.46, 4.242, 21.332], [-6.902, 4.095, 21.392]]}}], "notes_on_the_results": {"notes": ["the search could add or remove atoms at the chemical potentials given, as if from a reservoir, and the interface energy includes what that gained; had the two crystals been their only source, with pure elements left over, the same cells would give 1.25 J/m², or less if those elements reacted in turn", "the calculated gap is 0.2 to 0.4 eV narrower than the measured one"]}, "run_times": ["structure search with the learned potential PET-MAD, 4 runs (111 to 224 atoms): 613 to 982 s each on 16 vCPUs (AMD EPYC, Intel Xeon).", "r²SCAN relaxation in our DFT code (202 atoms): 498 s on 60 vCPUs (AMD EPYC).", "r²SCAN single point in our DFT code (202 atoms): 2,924 s on 60 vCPUs (AMD EPYC).", "r²SCAN relaxation in our DFT code (145 atoms): 283 s on 16 vCPUs (AMD EPYC).", "r²SCAN single point in our DFT code (145 atoms): 224 s on 60 vCPUs (AMD EPYC)."]}